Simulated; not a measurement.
{"material": "amorphous SiO₂/largely crystalline HfO₂ with an oxide layer of 75% In and 25% Ta", "family": "dipole layers between amorphous silica and largely crystalline hafnia", "design": {"dopant": "Ta", "codopant": "In", "share": 75}, "added_cations_1e14_per_cm2": {"In": 5.44, "Ta": 1.81}, "method": "Learned potentials made this structure. NEP89 quenched the two films, and PET-MAD relaxed them, and then, with every mass set to 25 u, melted the middle of the stack at 5000 K, held it at 3200 K for 4.5 ps, cooled it to 1400 K in 9 ps and then to 100 K, and relaxed it. r²SCAN at 500 eV (PAW, Γ point, dipole correction) then relaxed it for up to 12 steps, towards 0.12 eV/Å. Atoms tagged 0 stayed where the potentials put them, and those tagged 2 moved as one body. The undoped stacks' and crystalline oxides' values were calculated beforehand in the DFT code, with the same PAW files. A threshold shift is the vacuum step of a blank, which is the same stack with a layer of HfO₂, less this stack's.", "check_against_measurements": "This method missed its check: for six elements, differences between mean shifts were 0.32 V off, where 0.25 was allowed and predicting no change gives 0.44. That supports a large change's direction, and not its size. The other quantities are unchecked. No measured shift was compared for In.", "limits": "There is no silicon channel, gate metal or fixed charge, and the layer was put at the interface by hand. The potentials have no explicit long-range electrostatics. PET-MAD's energies favour large dipoles more than r²SCAN's do, so it probably exaggerates differences between layers. The slab's free faces can set its gap. The melt's height is fixed by an assumed volume for each oxide, which the added thickness mostly repeats.", "note": "This is one small glass. Its step scatters from glass to glass by 0.6 to 1.2 V, depending on the layer, so only the mean of many is a prediction. A state's shares are as the DFT code divides it among the atoms, and another division would give other shares.", "zero_of_the_shifts": "The blank only adds HfO₂ to HfO₂, which should shift nothing, yet its vacuum step lies 0.26 ± 0.05 V from that of the stack with no layer, for an unknown cause. So the zero of these shifts is unsure by about that much, and those from the blank were mostly more negative than the measured ones. This layer's mean shift is negative from the blank and positive from the stack with no layer, so the calculation doesn't show which way it moves a threshold.", "threshold_shift_of_all_cells_V": {"mean": -0.159, "standard_error": 0.066, "cells": 127, "mean_from_the_stack_with_no_layer": 0.106}, "r2SCAN": {"vacuum_step_hafnia_less_silica_eV": -0.05, "slab_gap_eV": 2.482, "highest_filled_state_shares": {"O": 0.95, "Si": 0.0, "Hf": 0.04, "In": 0.01, "Ta": 0.0}, "lowest_empty_state_shares": {"O": 0.57, "Si": 0.06, "Hf": 0.0, "In": 0.35, "Ta": 0.01}, "threshold_shift_V": -1.052, "largest_force_left_eV_per_angstrom": 0.095, "dopants": {"In": {"effective_coordination_number": 4.23, "oxygen_bond_angstrom": 2.081, "share_of_its_oxygens_on_Si": 0.44, "share_of_its_oxygens_on_Hf": 0.28}, "Ta": {"effective_coordination_number": 4.88, "oxygen_bond_angstrom": 1.931, "share_of_its_oxygens_on_Si": 0.4, "share_of_its_oxygens_on_Hf": 0.3}}, "Si_O_Si_bridges": 42, "oxygens_on_one_Si": 12, "O_O_bonds": 0}, "structure_from_the_learned_potentials": {"cell_angstrom": [10.5, 10.5, 29.0], "elements": "O Si O Si O O Si Si O Si O Si O O O O Si O O O O Si Si O O O Si O O O O O Si O O O O Si O O O O Si O O Si Si Si O O O Si O O Si O O O O O O Si Si O O O O O Si Si Si Si O O O O O Hf O Hf O Hf O O O O Hf O O O Hf O O O Hf Hf O O O O O Hf O O O Hf O O O O O Hf Hf Hf Hf Hf Hf O O Hf O O O O Hf Hf O Hf O O Hf O Hf O O O O Hf Hf Hf O O O O In O O In O O Ta O O O O In O O O O O In In Ta O In", "tags": "1100011110000011101010000110011010101000100101000000110010011111111111001212111211112212122112111112212212221221121221222122121222221111221212111111111111111111111111", "positions_angstrom": [[0.29, 2.858, 14.419], [7.274, 4.736, 11.708], [5.775, 4.204, 5.397], [0.482, 7.724, 6.04], [7.397, 4.171, 7.407], [2.719, 3.686, 9.793], [5.808, 0.905, 9.84], [0.408, 4.257, 15.365], [5.204, 2.816, 13.473], [7.151, 4.893, 5.96], [1.87, 5.605, 8.275], [2.647, 4.184, 8.286], [4.549, 8.046, 6.298], [10.038, 4.964, 7.272], [6.612, 2.263, 9.382], [6.98, 5.165, 10.162], [6.228, 6.52, 9.699], [0.224, 9.252, 5.496], [7.378, 7.713, 9.691], [6.677, 8.81, 7.411], [4.453, 0.356, 9.099], [1.114, 0.074, 5.948], [10.056, 5.0, 5.64], [2.691, 8.866, 8.201], [0.391, 0.531, 7.317], [0.997, 4.953, 11.635], [2.185, 3.879, 11.281], [0.072, 7.45, 7.616], [1.223, 1.496, 5.167], [10.042, 5.88, 9.71], [0.375, 5.582, 14.491], [8.544, 4.627, 5.136], [3.166, 9.871, 9.435], [0.797, 4.043, 5.16], [1.525, 2.381, 11.58], [3.434, 2.932, 5.451], [6.907, 10.224, 9.697], [5.918, 7.465, 6.929], [4.088, 4.281, 7.55], [10.306, 6.548, 5.158], [3.673, 6.902, 12.958], [8.363, 1.619, 7.502], [0.286, 5.98, 8.296], [8.78, 5.301, 11.999], [2.669, 10.062, 6.002], [4.803, 2.556, 15.039], [9.507, 0.617, 8.124], [7.537, 9.067, 8.757], [5.611, 6.534, 8.221], [2.092, 7.518, 5.988], [8.942, 9.605, 8.229], [4.738, 3.371, 6.354], [0.372, 0.269, 12.058], [10.014, 1.207, 9.646], [7.131, 2.637, 7.891], [1.788, 3.089, 7.414], [6.037, 5.371, 12.609], [5.706, 2.26, 7.124], [6.842, 6.506, 5.992], [7.272, 3.156, 11.916], [3.455, 8.934, 10.687], [0.776, 1.038, 10.685], [4.549, 5.801, 12.09], [4.914, 6.571, 10.692], [3.48, 4.519, 12.051], [5.426, 1.231, 11.384], [7.178, 0.98, 13.321], [1.954, 0.397, 9.816], [6.277, 2.031, 12.556], [10.126, 5.864, 11.312], [1.808, 2.898, 5.776], [3.081, 8.616, 6.636], [9.12, 2.628, 19.906], [2.094, 8.95, 23.86], [7.379, 5.281, 18.154], [5.594, 8.948, 23.856], [3.93, 5.348, 18.146], [0.452, 6.566, 19.624], [3.854, 0.198, 18.089], [3.845, 2.551, 23.422], [3.853, 2.82, 18.019], [3.82, 1.552, 19.639], [9.035, 0.121, 20.238], [0.973, 7.591, 17.942], [3.847, 4.02, 22.031], [7.347, 4.019, 22.04], [5.612, 3.94, 17.997], [2.103, 6.508, 23.805], [2.086, 7.782, 20.146], [0.344, 4.023, 22.044], [7.344, 2.546, 23.427], [1.701, 4.134, 16.292], [5.544, 0.165, 20.132], [9.094, 6.506, 23.812], [3.786, 6.556, 19.769], [0.278, 1.281, 19.679], [0.324, 4.932, 18.361], [2.459, 9.177, 16.575], [2.176, 5.253, 20.117], [2.098, 3.699, 23.852], [7.348, 1.294, 21.841], [5.648, 9.558, 18.255], [3.853, 6.549, 21.846], [0.337, 1.297, 21.846], [7.379, 0.179, 18.265], [5.597, 5.138, 22.328], [0.342, 9.269, 22.046], [7.347, 6.547, 21.849], [5.622, 5.676, 20.198], [3.843, 9.269, 22.039], [9.092, 3.698, 23.86], [9.014, 3.976, 18.383], [2.272, 4.125, 18.207], [3.846, 7.8, 23.433], [2.243, 9.162, 18.657], [0.344, 7.802, 23.44], [9.094, 5.139, 22.336], [2.176, 0.133, 20.196], [5.596, 1.255, 23.792], [7.345, 7.799, 23.436], [3.843, 1.294, 21.84], [5.348, 3.711, 16.013], [7.347, 9.266, 22.042], [5.596, 6.505, 23.806], [8.873, 9.29, 18.56], [0.343, 2.551, 23.43], [1.881, 2.559, 19.503], [5.596, 10.382, 22.323], [0.347, 6.55, 21.854], [9.092, 8.95, 23.864], [2.093, 10.386, 22.329], [5.592, 3.697, 23.853], [7.485, 6.504, 19.744], [10.179, 2.018, 17.737], [7.341, 2.793, 18.007], [9.086, 5.259, 20.176], [2.093, 1.259, 23.797], [9.093, 10.386, 22.33], [7.305, 1.581, 19.711], [2.098, 5.139, 22.33], [9.492, 3.871, 16.159], [9.091, 1.256, 23.803], [5.482, 1.103, 15.397], [8.173, 0.974, 15.71], [1.642, 6.651, 13.395], [5.736, 9.208, 13.592], [4.19, 8.211, 18.758], [0.491, 8.738, 16.126], [5.567, 2.743, 19.799], [5.884, 9.355, 16.269], [6.917, 10.107, 14.722], [3.057, 10.381, 13.736], [0.072, 7.293, 11.914], [3.204, 2.159, 15.111], [0.416, 0.452, 15.278], [1.69, 1.396, 13.78], [8.385, 9.14, 14.044], [9.27, 7.712, 19.741], [6.98, 8.193, 18.853], [0.357, 10.115, 18.472], [9.084, 8.818, 16.702], [3.737, 0.018, 15.798], [4.06, 9.095, 12.559], [9.747, 1.797, 15.932], [1.044, 8.433, 14.15], [10.023, 9.103, 12.947]]}, "structure_after_r2SCAN": {"cell_angstrom": [10.5, 10.5, 29.0], "elements": "O Si O Si O O Si Si O Si O Si O O O O Si O O O O Si Si O O O Si O O O O O Si O O O O Si O O O O Si O O Si Si Si O O O Si O O Si O O O O O O Si Si O O O O O Si Si Si Si O O O O O Hf O Hf O Hf O O O O Hf O O O Hf O O O Hf Hf O O O O O Hf O O O Hf O O O O O Hf Hf Hf Hf Hf Hf O O Hf O O O O Hf Hf O Hf O O Hf O Hf O O O O Hf Hf Hf O O O O In O O In O O Ta O O O O In O O O O O In In Ta O In", "tags": "1100011110000011101010000110011010101000100101000000110010011111111111001212111211112212122112111112212212221221121221222122121222221111221212111111111111111111111111", "positions_angstrom": [[0.548, 2.56, 14.477], [7.351, 4.622, 11.676], [5.775, 4.204, 5.397], [0.482, 7.724, 6.04], [7.397, 4.171, 7.407], [2.766, 3.649, 9.767], [5.81, 0.9, 9.85], [0.678, 3.94, 15.442], [5.394, 2.66, 13.581], [7.151, 4.893, 5.96], [1.87, 5.605, 8.275], [2.647, 4.184, 8.286], [4.549, 8.046, 6.298], [10.038, 4.964, 7.272], [6.605, 2.261, 9.373], [7.059, 5.12, 10.138], [6.267, 6.466, 9.692], [0.224, 9.252, 5.496], [7.375, 7.7, 9.677], [6.677, 8.81, 7.411], [4.456, 0.379, 9.091], [1.114, 0.074, 5.948], [10.056, 5.0, 5.64], [2.691, 8.866, 8.201], [0.391, 0.531, 7.317], [1.055, 4.828, 11.611], [2.234, 3.749, 11.265], [0.072, 7.45, 7.616], [1.223, 1.496, 5.167], [10.086, 5.872, 9.726], [0.581, 5.253, 14.551], [8.544, 4.627, 5.136], [3.213, 9.84, 9.442], [0.797, 4.043, 5.16], [1.581, 2.268, 11.532], [3.434, 2.932, 5.451], [6.908, 10.222, 9.687], [5.918, 7.465, 6.929], [4.088, 4.281, 7.55], [10.306, 6.548, 5.158], [3.756, 6.726, 12.945], [8.363, 1.619, 7.502], [0.286, 5.98, 8.296], [8.853, 5.184, 11.98], [2.669, 10.062, 6.002], [5.052, 2.304, 15.146], [9.507, 0.617, 8.124], [7.537, 9.067, 8.757], [5.611, 6.534, 8.221], [2.092, 7.518, 5.988], [8.942, 9.605, 8.229], [4.738, 3.371, 6.354], [0.473, 0.129, 12.073], [10.041, 1.15, 9.658], [7.131, 2.637, 7.891], [1.788, 3.089, 7.414], [6.109, 5.226, 12.58], [5.706, 2.26, 7.124], [6.842, 6.506, 5.992], [7.357, 3.037, 11.883], [3.619, 8.884, 10.638], [0.806, 0.944, 10.714], [4.617, 5.634, 12.077], [4.956, 6.44, 10.686], [3.547, 4.348, 12.046], [5.471, 1.19, 11.403], [7.305, 0.775, 13.251], [1.962, 0.29, 9.824], [6.406, 1.894, 12.58], [10.205, 5.774, 11.329], [1.808, 2.898, 5.776], [3.081, 8.616, 6.636], [9.477, 2.169, 19.97], [2.451, 8.462, 23.897], [7.744, 4.872, 18.206], [5.952, 8.46, 23.893], [4.238, 4.939, 18.176], [0.801, 6.121, 19.672], [4.193, -0.219, 18.125], [4.202, 2.062, 23.459], [4.209, 2.406, 18.112], [4.155, 1.105, 19.699], [9.383, -0.35, 20.262], [1.335, 7.148, 17.98], [4.204, 3.532, 22.068], [7.704, 3.531, 22.077], [5.957, 3.552, 18.152], [2.46, 6.019, 23.841], [2.437, 7.332, 20.192], [0.701, 3.535, 22.08], [7.701, 2.058, 23.464], [1.998, 3.829, 16.326], [5.892, -0.311, 20.153], [9.451, 6.018, 23.848], [4.134, 6.112, 19.809], [0.617, 0.822, 19.716], [0.666, 4.476, 18.442], [2.787, 8.803, 16.598], [2.537, 4.795, 20.149], [2.455, 3.211, 23.889], [7.706, 0.806, 21.877], [5.983, 9.131, 18.28], [4.21, 6.06, 21.883], [0.694, 0.809, 21.882], [7.714, -0.251, 18.284], [5.954, 4.649, 22.365], [0.699, 8.78, 22.083], [7.705, 6.058, 21.886], [5.969, 5.17, 20.19], [4.2, 8.78, 22.076], [9.45, 3.209, 23.897], [9.348, 3.551, 18.475], [2.613, 3.694, 18.248], [4.203, 7.311, 23.47], [2.606, 8.709, 18.704], [0.701, 7.314, 23.476], [9.452, 4.65, 22.373], [2.529, -0.332, 20.229], [5.953, 0.766, 23.829], [7.702, 7.31, 23.473], [4.201, 0.805, 21.877], [5.658, 3.39, 16.151], [7.704, 8.778, 22.079], [5.953, 6.016, 23.842], [9.19, 8.846, 18.591], [0.7, 2.062, 23.467], [2.204, 2.094, 19.516], [5.953, 9.894, 22.36], [0.704, 6.061, 21.891], [9.45, 8.462, 23.901], [2.45, 9.898, 22.366], [5.949, 3.208, 23.89], [7.832, 6.079, 19.789], [10.455, 1.557, 17.759], [7.672, 2.378, 18.098], [9.417, 4.813, 20.226], [2.45, 0.77, 23.834], [9.45, 9.898, 22.367], [7.654, 1.12, 19.764], [2.455, 4.651, 22.367], [9.781, 3.526, 16.249], [9.448, 0.767, 23.84], [5.734, 0.834, 15.389], [8.383, 0.678, 15.67], [1.751, 6.391, 13.435], [5.907, 8.953, 13.544], [4.538, 7.768, 18.784], [0.812, 8.402, 16.235], [5.912, 2.275, 19.888], [6.127, 9.07, 16.247], [7.091, 9.872, 14.676], [3.276, 10.128, 13.77], [0.185, 7.151, 11.999], [3.468, 1.856, 15.236], [0.613, 0.127, 15.254], [1.957, 1.143, 13.894], [8.544, 8.9, 14.024], [9.614, 7.257, 19.753], [7.317, 7.755, 18.861], [0.708, 9.675, 18.481], [9.388, 8.414, 16.72], [4.046, -0.32, 15.851], [4.226, 8.873, 12.524], [9.967, 1.466, 15.964], [1.275, 8.176, 14.216], [10.274, 8.983, 13.097]]}, "run_times": ["melt and quench of 2 cells with the learned potential PET-MAD, 64 runs (166 atoms): 2,047 to 6,101 s each on 4 vCPUs (AMD EPYC, Intel Xeon).", "r²SCAN relaxation, 128 runs (166 atoms): 127 to 1,337 s each on 16 vCPUs (AMD EPYC, Intel Xeon).", "HSE06 single point, 4 runs (166 atoms): 655 to 1,292 s each on 16 vCPUs (AMD EPYC, Intel Xeon)."]}